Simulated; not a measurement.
{"formula": "Y3Ni2PtIn3", "space_group": "P-62m", "property": "relaxed structure and formation energy", "method": {"name": "r²SCAN", "program": "dft", "known_error": "On alloys and other crystals with few anions or none in our tests, it missed measured formation enthalpies by 0.05 eV per atom and volumes by 1.5% on average. Its competing phases and elements may have used any of our builds. Put on one zero, their energies agreed within 0.13 meV per atom in nine of ten, but about one magnetic run in fifty ended in another state."}, "notes": ["A learned potential took the relaxation's first steps, and DFT finished it. No distortion of lower symmetry was looked for, except any that an order of spins or orbitals brings, so the crystal may be unstable against one.", "The values with spin–orbit coupling rest on a further run, with no atom moved. All the others leave it out.", "The hull is built from a list of measured and predicted phases of these elements, in the same method. Most of those were relaxed by a learned potential and then loosely by DFT, which in a few left the potential's cell as it was.", "In our tests the cohesive energies of 22 transition metals missed by 0.4 eV per atom on average, and a compound carries its elements' errors in proportion.", "The states at the Fermi level are averaged over about 0.1 eV.", "The formation energy is relative to hcp Y (ferromagnetic in r²SCAN, unlike the real metal; the moments lower that metal by about 40 meV per Y atom), ferromagnetic fcc Ni, fcc Pt and tetragonal In.", "Our list of phases has no other structure of this formula, so none was compared."], "values": {"formation_energy_eV_per_atom": -0.7, "energy_above_hull_meV_per_atom": 59, "cohesive_energy_eV_per_atom": 4.54, "band_gap_eV": 0.0, "states_at_fermi_level_per_eV_per_atom": 0.9, "unenhanced_sommerfeld_coefficient_mJ_per_K2_per_mol_of_atoms": 2.12, "density_g_per_cm3": 8.21, "volume_Å3_per_atom": 20.76, "magnetic_order": "none", "formation_energy_with_spin_orbit_eV_per_atom": -0.697, "band_gap_with_spin_orbit_eV": 0.0, "states_at_fermi_level_with_spin_orbit_per_eV_per_atom": 0.86, "dimensions_of_bonding": 3, "is_polar": false, "nearest_neighbours_Å": {"Ni–In": 2.77, "Pt–In": 2.78, "Y–Ni": 2.98}, "neighbours": {"Y": "4 Ni at 2.98 Å, 1 Pt at 3.03 Å and 6 In (2 at 3.11 and 4 at 3.30 Å)", "Ni": "3 In at 2.77 Å and 6 Y at 2.98 Å", "Pt": "6 In at 2.78 Å and 3 Y at 3.03 Å", "In": "2 Ni at 2.77 Å, 2 Pt at 2.78 Å and 6 Y (2 at 3.11 and 4 at 3.30 Å)"}, "shortest_distances_of_other_pairs_Å": {"In–In": 3.46, "Y–Y": 3.87, "Ni–Ni": 3.87, "Pt–Pt": 3.87}, "lowest_mixture_of_other_formulas": [{"formula": "Y3NiPt2In3", "space_group": "P-62m", "share_of_atoms": 0.5, "formation_energy_eV_per_atom": -0.967, "structure_is_from": "OQMD"}, {"formula": "Y3Ni2In4", "space_group": "P-6", "share_of_atoms": 0.25, "formation_energy_eV_per_atom": -0.593, "structure_is_by_analogy": true}, {"formula": "Y2Ni2In", "space_group": "Cmmm", "share_of_atoms": 0.139, "formation_energy_eV_per_atom": -0.537, "structure_is_from": "the Materials Project"}, {"formula": "YNi2In", "space_group": "Pmma", "share_of_atoms": 0.111, "formation_energy_eV_per_atom": -0.466, "structure_is_by_analogy": true}], "energy_above_that_mixture_meV_per_atom": 59}, "structure": {"cell": {"a": 7.471, "c": 3.866}, "sites": [["Y", "3f", 0.4062, 0, 0], ["Ni", "2d", "1/3", "2/3", 0.5], ["Pt", "1a", 0, 0, 0], ["In", "3g", 0.7329, 0, 0.5]], "relaxed_in": "r²SCAN", "before_relaxation": {"source": "a calculated one from the Open Quantum Materials Database", "space_group": "P-62m", "cell": {"a": 7.458, "c": 3.966}, "sites": [["Y", "3f", 0.4064, 0, 0], ["Ni", "2d", "1/3", "2/3", 0.5], ["Pt", "1a", 0, 0, 0], ["In", "3g", 0.7342, 0, 0.5]]}}, "notes_on_the_results": {"notes": ["No lower state came from starting with parallel or opposed spins."]}, "run_times": {"relaxation_and_ground_state": ["The learned potential PET-OMat, first guess at the structure, which DFT may not use (9 atoms): 8 s on 4 vCPUs (AMD EPYC).", "r²SCAN single point, 11 runs: from 8 s (9 atoms, 225 k-points, light settings) to 34 s (18 atoms, 5×5×5 k-mesh, spin-polarised, light settings) on 4 vCPUs (AMD EPYC), summing to 3.3 min.", "r²SCAN single point, 3 runs (18 atoms, spin-polarised, light settings): from 28 s (180 k-points) to 36 s (162 k-points) on 16 vCPUs (AMD EPYC), summing to 96 s.", "r²SCAN relaxation (9 atoms, 250 k-points, 5 steps): 22 s on 4 vCPUs (AMD EPYC).", "r²SCAN relaxation (9 atoms, 637 k-points, 6 steps): 15 s on 16 vCPUs (AMD EPYC).", "r²SCAN single point with band energies (9 atoms, 270 k-points, bands at 128 k-points): 10 s on 16 vCPUs (Intel Xeon).", "r²SCAN single point with density of states (9 atoms, 128 k-points, 1,024-point k-mesh for the density of states): 17 s on 4 vCPUs (AMD EPYC).", "r²SCAN+SOC single point with density of states (9 atoms, 128 k-points, 1,024-point k-mesh for the density of states): 27 s on 16 vCPUs (AMD EPYC).", "Together these used 56 vCPU-minutes."]}}